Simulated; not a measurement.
{"formula": "Mg2Fe7O12", "space_group": "C2/c", "property": "refractive index and optical absorption", "method": {"name": "r²SCAN+U by independent particles, moved to HSE06's gap, without excitons, local fields, phonons or spin–orbit coupling", "program": "dft", "known_error": "We have no test on magnets, and in our tests on 54 other crystals with direct gaps over 1.2 eV, it missed the refractive index measured below the gap by 3% on average."}, "notes": ["In a magnet one shift for all transitions is crude, and those within an ion's own shell, which colour many such crystals, are missing.", "The onsets share the error of HSE06's gap. In our tests on 44 magnetic insulators of 3d metals, HSE06 missed the measured gap, mostly an edge of absorption, by 0.7 eV on average, and was usually too wide.", "The remaining notes are on the crystal's structure and ground state.", "In our tests on oxides, the gap in r²SCAN with a U missed measured ones by 0.5 eV on average, and was about as often too wide as too narrow.", "r²SCAN+U can choose the wrong magnetic order, or give one to a crystal that really has none."], "caution": "Some of these results are doubtful; see the notes after them.", "values": {"refractive_index_at_long_wavelengths": 2.27, "electronic_permittivity": 5.14, "refractive_index_at_589_nm": 2.2, "refractive_index_at_589_nm_by_polarisation": {"at 48° from a": 1.87, "at 29° from c": 2.36, "along b": 2.37}, "birefringence_at_long_wavelengths": 0.106, "birefringence_at_589_nm": 0.493, "abbe_number": null, "onset_of_direct_absorption_at_1_per_μm_eV": 1.57, "onset_above_band_gap_eV": 0.16, "onset_of_direct_absorption_at_10_per_μm_eV": 3.16, "direct_absorption_at_589_nm_per_μm": 2.7, "efficiency_of_an_ideal_solar_cell_0.5_μm_thick_by_direct_absorption_percent": 21.2}, "structure": {"cell": {"a": 8.418, "b": 8.381, "c": 13.321, "beta": 108.99}, "sites": [["Mg", "8f", 0.0819, 0.2487, 0.1672], ["Fe", "4a", 0, 0, 0], ["Fe", "4c", 0.25, 0.25, 0], ["Fe", "4e", 0, 0.8727, 0.25], ["Fe", "8f", 0.1713, 0.4963, 0.3344], ["Fe", "8f", 0.1629, 0.3738, 0.5851], ["O", "8f", 0.0116, 0.243, 0.0024], ["O", "8f", 0.0771, 0.4971, 0.1733], ["O", "8f", 0.0936, 0.0028, 0.1685], ["O", "8f", 0.1622, 0.26, 0.332], ["O", "8f", 0.1744, 0.259, 0.8401], ["O", "8f", 0.2569, 0.0075, 0.0033]], "relaxed_in": "r²SCAN+U (U = 2.5 eV on Fe)", "starting_structure": "a calculated one from the Materials Project"}, "ground_state": {"method": "r²SCAN+U", "program": "dft", "energy_above_hull_meV_per_atom": 0, "magnetic_order": "ferrimagnetic"}, "notes_on_the_results": {"notes": ["Every transition is moved up by 0.41 eV, which makes the least direct gap 1.46 eV, as in HSE06. The band gap in HSE06 is 1.41 eV, and without phonons nothing is absorbed between the two.", "The transition across r²SCAN+U's least direct gap, at Γ, is forbidden or nearly so: its Kane energy 2|p|²/m is under 0.01 eV. The first transition at that point whose mean Kane energy is 1 eV or more lies 2.13 eV higher.", "Some polarisation reaches 1 per μm at 1.55 eV, and at 1.83 eV all of them do, a spread of 0.29 eV. The first polarisation lies at 50° from a and the last along b, 90° apart.", "Up to 8 eV, the mean ε₂, smoothed by 0.1 eV, has peaks of 1.8 at 1.8 eV and 5.2 at 5.4 eV.", "Light of 589 nm lies above the direct gap, so the index there is the real part of a complex one, which we haven't tested and which can change fast with the wavelength. The mean index rises by 0.2627 from 656 to 486 nm, for an Abbe number of 4.6, which doesn't count, since the crystal absorbs at or near those wavelengths.", "The mean indices, the absorption, its onsets and the efficiency are from n and k averaged over the three principal polarisations, whose permittivities are the eigenvalues of the complex tensor. The electronic permittivity is the mean of those eigenvalues in the static limit, and so needn't be the mean index squared. At 589 nm the three polarisations have indices of 1.87, 2.36 and 2.37, and coefficients 4πk/λ of 7.3, 0.52 and 0.38 per μm. The onsets that are given for single polarisations are for linear ones, which needn't be these. Where the polarisations differ much, a real film or powder can be far from their mean, depending on its grains' size and orientation.", "Sunlight (AM1.5G) offers 32.5 mA/cm² above the band gap of 1.41 eV, of which a film 500 nm thick on a mirror, with no reflection at its front, absorbs 21.0. With only the radiative loss of a perfect absorber with that gap, a film's efficiency would be 21.2%."]}, "run_times": {"this_property": ["HSE06 single point with band energies, 2 runs (42 atoms, 30 k-points, bands at 5 k-points, spin-polarised): 4.3 to 8.1 min each on 32 vCPUs (Intel Xeon).", "PBEsol+U single point, 2 runs (42 atoms, 9 k-points, spin-polarised): 19 to 28 s each on 4 vCPUs (Intel Xeon).", "PBEsol+U search for the lowest filling of the orbitals (42 atoms, 9 k-points, spin-polarised, light settings): 96 s on 16 vCPUs (Intel Xeon).", "r²SCAN+U single point with independent-particle optics (42 atoms, 120 k-points, 384 bands, k·p interpolation between the k-points, spin-polarised): 2.3 min on 16 vCPUs (AMD EPYC).", "r²SCAN+U single point with independent-particle optics (42 atoms, 120 k-points, 1 k-point for the optics, 121 empty bands, spin-polarised): 2.4 min on 16 vCPUs (AMD EPYC).", "Together these used 8.3 vCPU-hours."]}}